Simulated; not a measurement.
{"formula": "ZnBr2", "space_group": "I4_1/acd", "property": "point defect", "of": {"defect": "Mg on Zn's site"}, "method": {"name": "r²SCAN+rVV10 supercell at one k-point, searched from several starting structures in PBEsol, corrected for its size, and set against HSE06's band edges", "program": "VASP 6.6.1, with our DFT code for the band edges and the permittivity, and pydefect 0.10.1 for the correction"}, "notes": ["Charges from +2 to −2 were calculated, in a supercell of 48 atoms whose images lie 11.2 Å apart. There, at one mean-value k-point, away from Γ, VASP relaxed 16 defect structures with PBEsol, and then, with r²SCAN+rVV10, the best at each charge that the defect held. A relaxation stops, often at its first step in the second functional, once it is predicted to gain under 4 meV more in the first or 8 meV in the second, and that gain is counted. One that runs out of steps may have up to 50 meV left. The size correction (after Kumagai and Oba) uses a static permittivity of 4.9 to 5.4 by axis.", "Br₂ is taken as no richer than at 1000 K and 1 bar, and all else is at 0 K.", "An electron that might trap itself beside it wasn't sought. This Mg has its usual valence at a charge of 0, so at −2 the last electrons may be trapped on the host's atoms beside it. Only the nearest neighbours are listed, so longer bonds may be left out. HSE06 often makes so wide a gap too narrow, by a few tenths of an eV or, in the widest, by over 2 eV, so levels may lie further from one edge or both than is given, and one just inside the true gap may be missed. The edges' error also passes into the formation energies of charged states, and of those with a shallow or localised carrier.", "The remaining notes are on the crystal's structure and ground state.", "The gap of a halide in r²SCAN+rVV10 is typically 25 to 35% too narrow, by our tests."], "caution": "Some of these results are doubtful; see the notes after them.", "structure": {"origin_choice": 2, "cell": {"a": 11.204, "c": 21.837}, "sites": [["Zn", "32g", 0.1159, 0.1244, 0.3128], ["Br", "16d", 0, 0.25, 0.0042], ["Br", "16e", 0.2429, 0, 0.25], ["Br", "32g", 0.0082, -0.0015, 0.8755]], "relaxed_in": "r²SCAN+rVV10", "starting_structure": "a measured one from the Crystallography Open Database"}, "values": {"host_band_gap_eV": 4.51, "stable_charges": [0], "further_charges_may_be_stable": true, "transition_levels": [], "formation_energy_with_fermi_level_at_valence_band_top_eV": {"0": 0.32}, "formation_energy_with_fermi_level_in_mid_gap_eV": 0.32, "growth_for_these_energies": {"favours_the_defect": "most", "chemical_potentials_from_elements_at_0_K_eV": {"Mg": -2.1, "Zn": 0.0}, "in_equilibrium_with": ["solid MgBr₂ from the Materials Project"]}}, "ground_state": {"method": "r²SCAN+rVV10", "program": "our DFT code", "energy_above_hull_meV_per_atom": 0, "magnetic_order": "none"}, "notes_on_the_results": {"notes": ["Aligned by the mean electrostatic potential, HSE06's valence-band top lies 0.48 eV below r²SCAN+rVV10's, and its conduction-band bottom 0.30 eV above r²SCAN+rVV10's, whose gap is 3.73 eV with the supercell's settings. Unless it is said below, a deep level stays put while those edges move, so its depth changes by that edge's shift.", "At a charge of 0, it has 4 Br at 2.50 Å, where Zn had 4 Br at 2.41 Å. At a charge of −2, it has 4 Br at 2.49 to 2.58 Å, where Zn had 4 Br at 2.41 Å, and 3 Zn atoms have moved 0.7 to 0.8 Å towards the defect's site. At a charge of +1 the defect has the localised hole. It is shared by two Br, which close from 3.96 to 3.03 Å and hold 46% of its orbital each.", "The following capture's numbers are only for information, and aren't settled, since the energy of one of its two charges isn't. At a charge of −2 the defect can capture a hole from the valence-band top, which frees 4.06 eV. The atoms then move, by 6.7 amu^½ Å in mass-weighted distance, and give 1.01 eV to phonons, so the emission peaks at 3.06 eV. Of that relaxation, 0.10 eV is the correction for the cell's size, mostly for the ions' polarisation beyond it. The motion and its forces are only those within the cell. By the forces that set off that motion, the phonons' mean energy is 22 meV, and so the Huang–Rhys factor is 46. That makes the band 0.35 eV wide at half its height in the cold, and 0.55 eV at 300 K. The two states' parabolas cross 2.3 eV up, which is the classical barrier to capture without light. Any error in HSE06's gap passes into these energies. This capture is at the level (−1/−2), 4.06 eV above the valence-band top and 0.45 eV below the conduction-band bottom. That isn't among the levels above, since the state at a charge of −1 misses being stable by 0.44 eV where it comes nearest. In that state, with one unpaired electron and 82% of the atoms' spin on five Br and two Zn, it has 4 Br at 2.49 to 2.56 Å, where Zn had 4 Br at 2.41 Å.", "At a charge of −2, but for the move of the conduction-band bottom to HSE06's, electrons are bound hardly more deeply than in the perfect crystal, if at all, and may lie on the host. So that charge isn't counted. A hole traps itself beside it by 0.36 eV, and in the perfect crystal by 0.34 eV, so the defect hardly binds it, and the energy and levels at a charge of +1 aren't counted. Whether a charge more negative than 0 is stable isn't known, since that turns on an energy that this method can't give.", "These numbers aren't settled, and are only for information. With the Fermi level at the valence-band top, the formation energy came out at −0.04 eV at a charge of +1, 5.26 eV at −1 and 9.32 eV at −2. A localised carrier's energy is from an orbital of the distorted cell without it, and moves with its band edge from r²SCAN to HSE06. Counted from the valence-band top, the runs put the level (+1/0) at 0.36 eV and the level (0/−2) at 4.50 eV.", "Another form of this crystal is 1 meV per atom lower, so this one may be unstable to a distortion that this supercell can't hold."], "on_the_method": {"known_error": "This sort of defect wasn't checked systematically, but donors' levels deeper than 0.1 eV were 0.4 eV from measured ones on average, and anion vacancies' 0.6 eV; formation energies were 0.5 eV off for Schottky and Frenkel pairs, nearly all in halides, and a like calculation of neutral oxygen vacancies was 0.8 eV off."}}, "run_times": {"this_property": ["Our DFT code, r²SCAN single point (48 atoms, 2×2×2 k-mesh): 24 s on 4 vCPUs (AMD EPYC).", "Our DFT code, r²SCAN single point (48 atoms, 32 k-points): 14 s on 16 vCPUs (AMD EPYC).", "Our DFT code, r²SCAN single point with band energies, 3 runs (48 atoms): from 7 s (2×2×2 k-mesh, bands at 3 k-points) to 24 s (2×2×2 k-mesh, bands at 20 k-points) on 16 vCPUs (AMD EPYC), summing to 40 s.", "Our DFT code, HSE06 single point (48 atoms, 9 k-points): 2.9 min on 32 vCPUs (Intel Xeon).", "Our DFT code, r²SCAN DFPT Γ-point phonons, permittivity and Born charges with their ground state (48 atoms, 2×2×2 k-mesh, further k-points of its own for the field's response): 82 s on 16 vCPUs (AMD EPYC).", "pydefect, finite-size charge corrections, 22 runs: 2 to 3 s each on 4 vCPUs, summing to 49 s.", "Its runs, timed or not, include those on the perfect crystal, and any on an element, but not those behind its hull of competing phases."]}}